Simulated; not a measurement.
{"formula": "Ti5NbSn2", "space_group": "I4/mmm", "property": "altermagnetism and spin splitting", "method": {"name": "r²SCAN", "program": "dft", "known_error": "Its classing of a given order agreed with a second analysis for all 137 antiferromagnets in our tests, so it is as sure as the calculated order and structure."}, "notes": ["The values leave out spin–orbit coupling.", "The remaining notes are on the crystal's structure and ground state.", "r²SCAN can give a metal moments that are too large, or that the real one lacks, and can choose the wrong order."], "caution": "The crystal's structure or ground state is in some doubt; see the notes after the results.", "values": {"is_altermagnet": false, "largest_spin_moment_within_a_sphere_μB": 0.89}, "structure": {"cell": {"a": 4.872, "c": 12.255}, "sites": [["Ti", "2a", 0, 0, 0], ["Ti", "8g", 0, 0.5, 0.1181], ["Nb", "2b", 0, 0, 0.5], ["Sn", "4e", 0, 0, 0.2501]], "relaxed_in": "r²SCAN", "starting_structure": "a calculated one from the Alexandria database"}, "ground_state": {"method": "r²SCAN", "program": "dft", "energy_above_hull_meV_per_atom": 82, "magnetic_order": "antiferromagnetic"}, "notes_on_the_results": {"notes": ["In the calculated order, spins are opposed in all of the Ti1–Ti1 pairs at 4.87 Å and in none at 6.89 Å. An element's sites are numbered as they come in the structure. The real crystal's pattern can be another.", "It isn't an altermagnet, since a translation takes one spin's atoms to the other's, which makes the two spins' bands the same at every k-point. None of the orders that were searched is one.", "The remaining notes are on the crystal's structure and ground state.", "Another structure of this formula, one from OQMD in space group P-4m2, lies 53 meV per atom below the crystal."]}}